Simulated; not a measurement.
{"formula": "V2PtN", "space_group": "Cmcm", "property": "electric field gradients and quadrupole couplings", "method": {"name": "r²SCAN", "program": "dft", "known_error": "In our tests on 74 crystals, none a known magnet or with a U, 83 quadrupole couplings lay typically 10% from the measured ones, but small ones can be far off, and in four salts with nearly degenerate d orbitals Fe's Mössbauer splittings were mostly 1.6 to 3 times too large."}, "notes": ["The gradients are for atoms at rest. Vzz is the tensor's principal value of largest size. A coupling is the size of eQVzz/h, for the isotope's tabulated quadrupole moment Q (Stone, IAEA, INDC(NDS)-0833, 2021). A site's number counts its element's sites in the structure's order.", "Spin–orbit coupling is left out, which can move the gradients at and beside Pt. In our tests it moved some heavy elements' by next to nothing, and Bi's in Bi₂Se₃ by over half.", "The gradients are those of the magnetic state, whose order, uneven filling of the orbitals or slight distortion can give a site a gradient or an asymmetry that the structure's symmetry forbids. Where it makes a site's atoms differ, the largest is given. An NQR line leaves out the hyperfine field of that order, which would split it."], "caution": "Some of these results are doubtful; see the notes after them.", "structure": {"cell": {"a": 2.777, "b": 16.115, "c": 4.12}, "sites": [["V", "4c", 0, 0.1128, 0.25], ["V", "4c", 0, 0.2879, 0.25], ["Pt", "4c", 0, 0.4491, 0.25], ["N", "4c", 0, 0.7011, 0.25]], "relaxed_in": "r²SCAN", "starting_structure": "a calculated one from the Alexandria database"}, "values": {"sites": {"V1": {"Vzz_1e21_V_per_m2": -2.26, "asymmetry": 0.33, "Vzz_axis": "along a", "isotope": "51V", "quadrupole_coupling_size_MHz": 2.85, "highest_NQR_line_MHz": 0.603}, "V2": {"Vzz_1e21_V_per_m2": -2.2, "asymmetry": 0.63, "Vzz_axis": "along b", "isotope": "51V", "quadrupole_coupling_size_MHz": 2.77, "highest_NQR_line_MHz": 0.567}, "Pt": {"Vzz_1e21_V_per_m2": null}, "N": {"Vzz_1e21_V_per_m2": -0.55, "asymmetry": 0.96, "isotope": "14N", "quadrupole_coupling_size_MHz": 0.274, "highest_NQR_line_MHz": 0.271}}}, "ground_state": {"method": "r²SCAN", "program": "dft", "energy_above_hull_meV_per_atom": 74, "magnetic_order": "antiferromagnetic", "kind_of_order_is_decided_in_this_method": false}, "notes_on_the_results": {"notes": ["In 10²¹ V/m², Vzz comes out as +12.2 (asymmetry 0.17) at Pt. That isn't given as a value, since it's what is left of large parts that cancel, on which our codes have disagreed.", "By Löwdin's projections, V1's d orbitals hold 3.86 electrons, and dxy + dx²−y² − (dxz + dyz)/2 − dz² is +0.01, with z along the axis of Vzz; V2's d orbitals hold 3.87 electrons, and dxy + dx²−y² − (dxz + dyz)/2 − dz² is −0.06, with z along the axis of Vzz. These counts move charge from anions to cations, so they compare only between sites with like neighbours, and to about 0.03 electron. A positive imbalance makes Vzz more positive, but uneven p orbitals, which aren't counted, often outweigh it.", "At N, a coarser mesh of k-points may change the gradient by up to a quarter, or by 0.04 × 10²¹ V/m² where it is small.", "Where the asymmetry is near 1, Vzz's sign and axis say little.", "The remaining notes are on the crystal's structure and ground state.", "The magnetic order is undecided, since the lowest states are too close to rank with confidence. DFT often gives a metal weak moments that the real one lacks, so this one's may not be real."]}, "run_times": {"this_property": ["r²SCAN single point with electric field gradients, 2 runs (16 atoms, spin-polarised): 96 s (486 k-points) and 2.2 min (1,183 k-points) on 16 vCPUs.", "r²SCAN single point (16 atoms, 480 k-points, spin-polarised): 83 s on 16 vCPUs (AMD EPYC).", "Together these used 84 vCPU-minutes."]}}